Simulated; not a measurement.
{"formula": "Eu3ReO6", "space_group": "P2_1/c", "property": "plasma frequency and Fermi velocity", "method": {"name": "r²SCAN", "program": "The DFT code and BoltzTraP2 26.3.1", "known_error": "In our tests on 28 metals, its plasma frequencies missed the measured ones by 13% in the median and were mostly too high, most of all in the magnets Fe and FeSn, at 1.7 and 2.6 times the measured."}, "notes": ["BoltzTraP2 interpolated the bands from 534 irreducible k-points. The sums over the Fermi surface are at 300 K, without spin–orbit coupling. The plasma frequency is Drude's, unscreened. All electrons are taken to have one mean free path λ, which isn't calculated. Correlations that make electrons heavier are left out.", "r²SCAN puts europium's filled 4f states too high, so the real crystal may be a semiconductor, with no Fermi surface.", "These are the figures of the magnetic order that is given, and can change much with that order.", "The remaining notes are on the crystal's structure and ground state.", "r²SCAN can make the volume of a compound of divalent Eu 5% too small.", "The magnetic orders were compared without spin–orbit coupling, which is strong on Re, and can change which is lowest.", "r²SCAN can give a metal moments that are too large, or that the real one lacks, and can choose the wrong order."], "caution": "The crystal's structure or ground state is in some doubt; see the notes after the results.", "structure": {"cell": {"a": 5.737, "b": 5.942, "c": 10.105, "beta": 125.63}, "sites": [["Eu", "2a", 0, 0, 0], ["Eu", "4e", 0.2331, 0.0584, 0.7531], ["Re", "2d", 0.5, 0, 0.5], ["O", "4e", 0.163, 0.1827, 0.4404], ["O", "4e", 0.2633, 0.7208, 0.4363], ["O", "4e", 0.3905, 0.0423, 0.275]], "relaxed_in": "r²SCAN", "starting_structure": "a calculated one from the Open Quantum Materials Database"}, "values": {"plasma_frequency_eV": 0.62, "rms_fermi_velocity_1e5_m_per_s": 0.5, "resistivity_times_mean_free_path_1e-16_ohm_m2": 68.8, "lowest_plasma_frequency_eV": 0.54, "highest_plasma_frequency_eV": 0.67, "resistivity_times_mean_free_path_along_best_axis_1e-16_ohm_m2": 60.0, "resistivity_times_mean_free_path_along_worst_axis_1e-16_ohm_m2": 92.8, "spin_polarisation_of_current_percent": 100}, "ground_state": {"method": "r²SCAN", "program": "dft", "energy_above_hull_meV_per_atom": 25, "magnetic_order": "ferromagnetic"}, "notes_on_the_results": {"notes": ["The plasma frequency is 0.67 eV along b, 0.65 normal to the bc plane and 0.54 along c, with a root mean square of 0.62.", "The resistivity times λ is 60.0 × 10⁻¹⁶ Ω m² normal to the bc plane, 62.0 along b and 92.8 along c, with a harmonic mean of 68.8.", "The mean plasma frequency is 0.62 eV for the majority spin and 0.00 eV for the minority spin, which add in squares. In these sums the two spins have 0.84 and 0.00 states per eV and atom. With one relaxation time, the current's spin polarisation is 100%, in favour of the majority spin.", "The remaining notes are on the crystal's structure and ground state.", "Its Eu has a moment of about 6 μB, which marks it as trivalent, or nearly so. The real trivalent ion has no moment in its ground state, since its orbital moment, which is left out here, cancels its spin. r²SCAN also puts its one empty majority-spin 4f level at or just above the Fermi level, which closes any real gap or makes it far too narrow.", "r²SCAN puts europium's filled 4f states too high, which often closes a gap, and then makes its magnetic order unreliable. In that functional the crystal's electrons nearly fill whole bands, so the real one may well be a semiconductor."]}, "run_times": {"this_property": ["r²SCAN single point with band energies, 6 runs (20 atoms, 336 k-points, spin-polarised): from 66 s to 3.1 min (both of those: bands at 320 k-points) on 16 vCPUs, summing to 11 min.", "BoltzTraP2, band interpolation and Boltzmann transport, 3 runs (20 atoms, 23 bands): from 5 s (84 irreducible k-points) to 6 s (534 irreducible k-points) on 4 vCPUs (AMD EPYC), summing to 16 s.", "Together these used 2.9 vCPU-hours."]}}